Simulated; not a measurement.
{"formula": "Fr3RuH7", "space_group": "Fmm2", "property": "electric field gradients and quadrupole couplings", "method": {"name": "r²SCAN", "program": "dft", "known_error": "In our tests on 74 crystals, 83 quadrupole couplings of various elements lay typically 10% from the measured ones, and within 25% four times in five, though small ones can be far off."}, "notes": ["The gradients are for atoms at rest. Vzz is the tensor's principal value of largest size. A coupling is the size of eQVzz/h, for the isotope's tabulated quadrupole moment Q (Stone, IAEA, INDC(NDS)-0833, 2021). A site's number counts its element's sites in the structure's order.", "We haven't compared a gradient at Fr1 and Fr2 with measurement, so the known error doesn't cover it.", "Our tests had no ²H.", "The values leave out spin–orbit coupling.", "The remaining notes are on the crystal's structure and ground state.", "Nearly all the compounds of Fr from which the hull is built are copies of like elements' compounds, so a missing competing phase is likelier than usual.", "The gap in r²SCAN is typically 20 to 30% too narrow, by our tests."], "values": {"sites": {"Fr1": {"Vzz_1e21_V_per_m2": 9.11, "asymmetry": 0.52}, "Fr2": {"Vzz_1e21_V_per_m2": -8.28, "asymmetry": 0.24}, "Ru": {"Vzz_1e21_V_per_m2": -9.47, "asymmetry": 0.05, "isotope": "101Ru", "quadrupole_coupling_size_MHz": 105, "highest_NQR_line_MHz": 31.6}, "H1": {"Vzz_1e21_V_per_m2": 1.18, "asymmetry": 0.08, "Vzz_axis": "along c (towards a neighbouring Ru)", "isotope": "2H", "quadrupole_coupling_size_MHz": 0.081, "highest_NQR_line_MHz": 0.063}, "H2": {"Vzz_1e21_V_per_m2": 0.94, "asymmetry": 0.0, "Vzz_axis": "along b (towards a neighbouring Ru)", "isotope": "2H", "quadrupole_coupling_size_MHz": 0.065, "highest_NQR_line_MHz": 0.049}, "H3": {"Vzz_1e21_V_per_m2": 1.27, "asymmetry": 0.01, "Vzz_axis": "towards a neighbouring Ru", "isotope": "2H", "quadrupole_coupling_size_MHz": 0.088, "highest_NQR_line_MHz": 0.066}, "H4": {"Vzz_1e21_V_per_m2": 1.2, "asymmetry": 0.06, "Vzz_axis": "towards a neighbouring Ru", "isotope": "2H", "quadrupole_coupling_size_MHz": 0.083, "highest_NQR_line_MHz": 0.064}}}, "structure": {"cell": {"a": 9.211, "b": 9.941, "c": 9.071}, "sites": [["Fr", "4a", 0, 0, 0], ["Fr", "8b", 0.25, 0.25, 0.2421], ["Ru", "4a", 0, 0, 0.4877], ["H", "4a", 0, 0, 0.6728], ["H", "8c", 0, 0.1744, 0.4882], ["H", "8d", 0.1012, 0, 0.3385], ["H", "8d", 0.1741, 0, 0.5382]], "relaxed_in": "r²SCAN", "starting_structure": "a guess, made by putting other elements into another crystal's structure, with its cell estimated from like compounds, by learned potentials and a fit to DFT's volumes"}, "ground_state": {"method": "r²SCAN", "program": "dft", "energy_above_hull_meV_per_atom": 0, "magnetic_order": "none"}, "run_times": {"this_property": ["r²SCAN single point with electric field gradients (11 atoms, 6×6×6 k-mesh): 14 s on 4 vCPUs (AMD EPYC)."]}}